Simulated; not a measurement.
{"title": "On fluorinated α-Al₂O₃(0001), with 15.3 F per nm², one Al atom takes 1 hfac in exchange for the surface's halide", "sort": "ligand exchange", "process": "A model of a step in thermal atomic layer etching. Materials and reagents are varied systematically, so this pair needn't be a known or workable etch.", "surface": "fluorinated α-Al₂O₃(0001), with 15.3 F per nm². The reacting atom is one of the top Al atoms, chosen for its bonds to F. It starts with 3 O and 3 F as neighbours, of which no F is terminal.", "notation": "Each energy is that of its equation's right side less the left, so it's negative where energy is released. What isn't in square brackets is a gas. hfac is hexafluoroacetylacetonate.", "series": [{"series": "On fluorides and fluorinated surfaces, a metal atom takes 1 hfac in exchange for the surface's halide", "what_changes": "the surface", "here": "fluorinated α-Al₂O₃(0001), with 15.3 F per nm²"}, {"series": "On surfaces of Al₂O₃ that end in a halide, a metal atom takes 1 hfac in exchange for the surface's halide", "what_changes": "the face or the site", "here": "fluorinated α-Al₂O₃(0001), with 15.3 F per nm²"}, {"series": "On fluorinated α-Al₂O₃(0001), with 15.3 F per nm², one Al atom takes 1 of an anionic ligand in exchange for the surface's halide", "what_changes": "the ligand", "here": "hfac"}, {"series": "On fluorinated α-Al₂O₃(0001), with 15.3 F per nm², one Al atom takes one hfac after another", "what_changes": "their number", "here": 1}], "method": {"slab": "The slab was cut from the bulk crystal, with 4 Al–O₃–Al layers, of which the lowest is held. Each outer Al and its three O were replaced by three F. Its back has the same ending, which is held too. For this record DFT relaxed all but the 28 held atoms of the slab's 126 (Al₄₂O₄₂F₄₂), in a periodic cell of 12.58 by 12.58 Å at 120° (1.37 nm²) that is 25 Å high.", "dft": "Plane-wave PAW DFT in our DFT code, with a cutoff of 570 eV (around which the plane waves fade out), the Γ point alone, Gaussian smearing of 0.02 eV and a dipole correction. Each gas is one molecule in a box, at the same cutoff. Structures were converged on r²SCAN+rVV10's own forces, to 0.03 eV/Å unless a doubt says otherwise, by our optimiser, in which a learned potential only chooses the next point. Each energy is then a single point with a search for lower electronic states, magnetic ones included. The values in HSE06-D3(BJ), rev-vdW-DF2, RPBE and ωB97M-V are such single points on r²SCAN+rVV10's structures, and not those methods' own minima or saddles. RPBE has no dispersion term, so can put a state that dispersion binds, as it does a large adsorbed molecule, far too high.", "search": "Each changed surface was searched with the potential PET-MAD-S 1.6, learned from r²SCAN without spin, with D3(BJ) added, in 144 to 480 relaxations from random starts, short hot dynamics, ligands placed anew and hops of anions. Only forms in which every ligand is whole and bonded to the reacting atom, and no other metal atom has moved by over 1.6 Å, were counted. Those counts include a deeper search, from new starts and with more moves of anions, for the surface without its Al atom and 3 F. The vacancy was also searched without the limit on moves, which gained 0.1 eV at most. More starts were then made from these states' forms and their relatives' (with other ligands, or more or fewer, on this slab or a like one), and most were first relaxed and ranked with a second learned potential. Such a start led DFT to the given form of [the surface with 1 hfac on its Al atom and 1 F fewer]. This record's counts and times leave out that ranking, and the starts that weren't kept. Molecules' shapes and spins were searched with the learned potential OrbMol-v2. DFT relaxed the lowest one or few of each, and its own lowest is given. A lower form may exist."}, "known_errors": ["This sort missed our check against the temperatures at which chlorosilanes and TiCl₄ begin to etch fluoride powders, which tests only an order. Over 17 cases, the energy of an atom's whole removal from one flat face in r²SCAN+rVV10 put 28 of 38 like pairs (74%) in the measured order, where the mark was 75% and chance gives 50%. Those cases rest on seven slabs, and no other ligand or sort of surface was tested.", "A search with twice the effort and another seed led DFT to a form of one of the changed surfaces over 0.1 eV lower in 11 of 46 repeated cases (by up to 1.33 eV). Those repeats were made without any deeper search. On halides, slabs with 1.5 to 2.1 times the atoms changed 12 cases' energies by 0.076 eV on average (2.1% of their mean size), and by at most 0.22. VASP, on the same structures and where it found the same total moments, changed 26 cases' energies by 0.035 eV on average (1.3% of their mean size), and by at most 0.18. A finer k-mesh changed 24 cases' energies by 0.007 eV on average (0.2% of their mean size), and by at most 0.08.", "With two or more ligands on the atom, one search alone can miss a far lower form. ", "Molecules and crystals passed our check of the changes between like cases, against measured or tabulated enthalpies, which include the vibrations that these energies lack. r²SCAN+rVV10's mean errors, with their shares of the enthalpies' mean size, were 0.17 eV (5%) for 19 sublimations of halides, 0.10 eV (9%) for 13 gaseous dimers and adducts, 0.31 eV (33%) for 9 gas reactions that each exchange two to four F for Cl (half of it from InF₃ alone) and 0.33 eV (35%) for 4 reactions that form gaseous acetylacetonates. In the first two groups its values mostly lie above the enthalpies. On r²SCAN+rVV10's structures the four shares were 4, 8, 50 and 52% in HSE06-D3(BJ); 11, 10, 39 and 46% in rev-vdW-DF2; 43, 42, 41 and 53% in RPBE; 4, 5, 35 and 24% in ωB97M-V.", "Energies are electronic ones, extrapolated to no smearing, with no zero-point, thermal or entropy terms and no spin–orbit coupling. They hold for this slab and coverage, and the slab's size wasn't varied for this case.", "These are differences between minima. No barrier was calculated, nor any decomposition of the ligands, and each gas is the one written molecule, though some would condense or form larger ones."], "doubts": ["Its metal atoms are sixfold, under a closed layer of bridging F, so it's probably far less reactive than a rough fluorinated surface."], "values": [{"quantity": "energy to take up the last ligand from its acid", "definition": "[the starting surface] + Hhfac → [the surface with 1 hfac on its Al atom and 1 F fewer] + HF", "eV": {"r²SCAN+rVV10": 1.45, "HSE06-D3(BJ)": 1.32, "rev-vdW-DF2": 1.5, "RPBE": 2.27, "ωB97M-V": 1.18}, "agreement": "The 4 methods with dispersion agree on the sign, and span 0.32 eV, or 22% of r²SCAN+rVV10's value. RPBE, without dispersion, has the same sign as r²SCAN+rVV10."}, {"quantity": "energy for the atom to leave with its ligands", "definition": "[the surface with 1 hfac on its Al atom and 1 F fewer] → [the surface without its Al atom and 3 F] + AlF₂(hfac)", "eV": {"r²SCAN+rVV10": 2.46, "HSE06-D3(BJ)": 2.35, "rev-vdW-DF2": 1.7, "RPBE": -0.48, "ωB97M-V": 2.55}, "agreement": "The 4 methods with dispersion agree on the sign, and span 0.85 eV, or 35% of r²SCAN+rVV10's value. RPBE, without dispersion, has the opposite sign to r²SCAN+rVV10."}, {"quantity": "energy for the atom to leave as its plain halide", "definition": "[the starting surface] → [the surface without its Al atom and 3 F] + AlF₃", "eV": {"r²SCAN+rVV10": 4.86, "HSE06-D3(BJ)": 4.6, "rev-vdW-DF2": 4.01, "RPBE": 2.45, "ωB97M-V": 4.67}, "agreement": "The 4 methods with dispersion agree on the sign, and span 0.85 eV, or 17% of r²SCAN+rVV10's value. RPBE, without dispersion, has the same sign as r²SCAN+rVV10."}, {"quantity": "energy of the whole removal from this site", "definition": "[the starting surface] + Hhfac → [the surface without its Al atom and 3 F] + AlF₂(hfac) + HF", "eV": {"r²SCAN+rVV10": 3.91, "HSE06-D3(BJ)": 3.67, "rev-vdW-DF2": 3.2, "RPBE": 1.8, "ωB97M-V": 3.74}, "agreement": "The 4 methods with dispersion agree on the sign, and span 0.71 eV, or 18% of r²SCAN+rVV10's value. RPBE, without dispersion, has the same sign as r²SCAN+rVV10."}], "notes": ["In the search for the surface with 1 hfac on its Al atom and 1 F fewer, the learned potential met a form 0.18 eV below the given one, in which a ligand broke up or bonded to another atom than a metal's, and which DFT didn't calculate. That form was passed over, so the state may be metastable."], "states": {"about": "All of these are r²SCAN+rVV10's, unless a key names another method. An atom's number is its place in the cell, and a bonded neighbour is any atom within about 1.3 times the sum of the covalent radii. A slab's gap and edges are those of the whole thin slab at its k-points, surface states and underside included, so they aren't the material's own. Where a molecule has no bound empty level, its LUMO is a state of its box. The dipole is the whole cell's, and is positive where its positive end is on top. Numbers differ from state to state. Positions are those of the reacting atom, its ligands and their bonded neighbours, or of the atoms around a vacancy, with the vacuum along +z.", "each": [{"state": "the starting surface", "formula": "Al₄₂O₄₂F₄₂", "bonded_neighbours_Å": {"Al104": "F113 1.76, F116 1.76, F120 1.76, O79 1.92, O74 1.92, O73 1.92"}, "bonds_that_tie_it_to_the_surface_Å": {"Al104": [1.76, 1.76, 1.76, 1.92, 1.92, 1.92]}, "bader_charges_e": {"Al104": 2.62}, "gap_eV": {"r²SCAN+rVV10": 7.71, "HSE06-D3(BJ)": 8.7}, "band_edges_from_the_vacuum_eV": {"r²SCAN+rVV10": {"highest_filled": -9.32, "lowest_empty": -1.61}, "HSE06-D3(BJ)": {"highest_filled": -10.19, "lowest_empty": -1.5}}, "dipole_e_Å": -0.04, "positions_Å": "O73 1.11 0.96 10.24; O74 0.28 -1.44 10.24; O79 -1.39 0.48 10.24; Al104 0.00 0.00 11.48; F113 1.52 -0.31 12.31; F116 -1.03 -1.15 12.31; F120 -0.49 1.47 12.31"}, {"state": "the surface with 1 hfac on its Al atom and 1 F fewer", "formula": "Al₄₂C₅HO₄₄F₄₇", "other_starts_relaxed_by_dft_lie_higher_by_eV": [0.22, 0.56, 0.57, 0.58], "bonded_neighbours_Å": {"Al104": "F113 1.76, F119 1.76, O138 1.82, O74 1.92, O79 1.93, O73 1.94"}, "bonds_that_tie_it_to_the_surface_Å": {"Al104": [1.76, 1.76, 1.92, 1.93, 1.94]}, "ligands'_bonds_to_metal_atoms_Å": ["hfac: O138–Al96 1.95, O138–Al104 1.82"], "rise_from_its_starting_place_Å": 0.04, "bader_charges_e": {"Al104": 2.62, "O126": -1.1, "O138": -1.44, "sum over the ligands": -0.86}, "gap_eV": {"r²SCAN+rVV10": 3.43, "HSE06-D3(BJ)": 4.87}, "band_edges_from_the_vacuum_eV": {"r²SCAN+rVV10": {"highest_filled": -7.65, "lowest_empty": -4.21}, "HSE06-D3(BJ)": {"highest_filled": -8.65, "lowest_empty": -3.78}}, "dipole_e_Å": -0.52, "positions_Å": "O73 1.11 0.97 10.24; O74 0.27 -1.44 10.29; O79 -1.39 0.47 10.27; Al96 -0.89 -2.61 11.20; Al104 0.02 0.01 11.52; F113 1.57 -0.27 12.30; F119 -0.48 1.50 12.32; O126 -2.69 -1.79 16.51; C127 -2.84 -0.87 15.75; C128 -3.74 0.33 16.13; F129 -4.79 0.40 15.28; F130 -4.20 0.23 17.37; F131 -3.06 1.48 16.01; C132 -2.32 -0.76 14.37; C133 -1.19 -1.25 13.87; C134 -0.13 -1.92 14.76; F135 -0.38 -3.23 14.90; F136 -0.11 -1.36 15.97; F137 1.10 -1.78 14.26; O138 -0.94 -1.17 12.52; H139 -2.97 -0.23 13.69"}, {"state": "Hhfac", "formula": "C₅H₂O₂F₆", "bonded_neighbours_Å": {"H1": "O14 1.01"}, "bader_charges_e": {"H1": 0.65, "O14": -1.16}}, {"state": "HF", "formula": "HF", "bonded_neighbours_Å": {"H1": "F2 0.92"}, "bader_charges_e": {"H1": 0.72, "F2": -0.72}}, {"state": "the surface without its Al atom and 3 F", "formula": "Al₄₁O₄₂F₃₉", "bonded_neighbours_Å": {"O74": "Al96 1.75, Al70 1.79, Al62 1.88", "O79": "Al92 1.75, Al69 1.79, Al62 1.88", "O73": "Al95 1.75, Al67 1.79, Al62 1.88", "Al96": "O74 1.75, O78 1.82, O83 1.86, F112 1.85, F118 1.86", "Al92": "O79 1.75, O76 1.82, O82 1.86, F106 1.85, F116 1.86", "Al95": "O73 1.75, O81 1.82, O88 1.86, F115 1.85, F111 1.86", "F116": "Al103 1.78, Al92 1.86", "F111": "Al99 1.78, Al95 1.86"}, "gap_eV": {"r²SCAN+rVV10": 6.72, "HSE06-D3(BJ)": 7.78}, "dipole_e_Å": 0.28, "positions_Å": "O73 7.45 11.89 10.23; O74 6.58 9.39 10.23; O79 4.84 11.39 10.23; Al92 4.46 12.93 10.98; Al95 8.96 11.46 10.98; Al96 5.44 8.29 10.98; F111 8.82 12.80 12.26; F116 3.37 12.13 12.26"}, {"state": "AlF₂(hfac)", "formula": "AlC₅HO₂F₈", "bonded_neighbours_Å": {"Al1": "F2 1.64, F3 1.64, O16 1.82, O4 1.82"}, "bader_charges_e": {"Al1": 2.61, "F2": -0.87, "F3": -0.87, "O4": -1.31, "O16": -1.31}, "homo_lumo_gap_eV": {"r²SCAN+rVV10": 3.55, "HSE06-D3(BJ)": 4.41}, "positions_Å": "Al1 7.11 9.56 8.10; F2 6.33 9.22 9.50; F3 6.27 9.94 6.75; O4 8.37 10.83 8.40; C5 9.63 10.67 8.32; C6 10.43 11.94 8.63; F7 11.75 11.74 8.53; F8 10.09 12.91 7.77; F9 10.16 12.36 9.87; C10 10.29 9.49 7.99; C11 9.55 8.34 7.71; C12 10.28 7.04 7.35; F13 11.60 7.19 7.33; F14 9.97 6.09 8.24; F15 9.88 6.63 6.14; O16 8.29 8.24 7.72; H17 11.36 9.47 7.94"}, {"state": "AlF₃", "formula": "AlF₃", "bonded_neighbours_Å": {"Al1": "F4 1.63, F3 1.63, F2 1.63"}, "bader_charges_e": {"Al1": 2.6, "F4": -0.87}}]}, "run_times": ["r²SCAN+rVV10 relaxation in our DFT code, with the learned potential PET-MAD choosing the steps, 8 runs (122 to 139 atoms): 31 to 174 s each on 16 vCPUs (AMD EPYC, AMD EPYC 9755).", "r²SCAN+rVV10 single point in our DFT code, with a search for lower electronic states, 8 runs (122 to 139 atoms): 44 to 171 s each on 16 vCPUs (AMD EPYC, AMD EPYC 9755, Intel Xeon).", "search for low forms with the learned potential PET-MAD and D3(BJ), 5 runs (122 to 139 atoms): 1,740 to 4,270 s each on 16 vCPUs (AMD EPYC, Intel Xeon).", "search for low forms with the learned potential PET-MAD and D3(BJ) (126 atoms): 1,660 s on 32 vCPUs (Intel Xeon).", "rev-vdW-DF2 single point in our DFT code, with a search for lower electronic states, 4 runs (122 to 139 atoms): 33 to 88 s each on 16 vCPUs (AMD EPYC, AMD EPYC 9755, Intel Xeon).", "RPBE single point in our DFT code, with a search for lower electronic states, 4 runs (122 to 139 atoms): 27 to 63 s each on 16 vCPUs (AMD EPYC, AMD EPYC 9755).", "HSE06-D3(BJ) single point in our DFT code, with a search for lower electronic states, 3 runs (122 to 126 atoms): 11 to 13 s each on one H200.", "ωB97M-V single point in our DFT code, with a search for lower electronic states, 3 runs (122 to 126 atoms): 25 to 26 s each on one H200.", "HSE06-D3(BJ) single point in our DFT code, with a search for lower electronic states (139 atoms): 16 s on one H100.", "ωB97M-V single point in our DFT code, with a search for lower electronic states (139 atoms): 35 s on one H100.", "search for a molecule's low forms with the learned potential OrbMol-v2, 4 runs (2 to 17 atoms): 16 to 102 s each on 8 vCPUs (AMD EPYC).", "r²SCAN+rVV10 relaxation of a molecule in our DFT code, with the learned potential OrbMol-v2 choosing the steps, 4 runs (2 to 17 atoms): 12 to 27 s each on 16 vCPUs (AMD EPYC).", "r²SCAN+rVV10 single point of a molecule in our DFT code, with a search for lower electronic states, 2 runs (15 to 17 atoms): 29 to 34 s each on 16 vCPUs (AMD EPYC).", "rev-vdW-DF2 single point of a molecule in our DFT code, with a search for lower electronic states, 2 runs (15 to 17 atoms): 20 to 24 s each on 16 vCPUs (AMD EPYC).", "RPBE single point of a molecule in our DFT code, with a search for lower electronic states, 2 runs (15 to 17 atoms): 13 to 14 s each on 16 vCPUs (AMD EPYC).", "HSE06-D3(BJ) single point of a molecule in our DFT code, with a search for lower electronic states, 2 runs (15 to 17 atoms): 11 to 19 s each on one H200.", "ωB97M-V single point of a molecule in our DFT code, with a search for lower electronic states (15 atoms): 22 s on one H200.", "r²SCAN+rVV10 single point of a molecule in our DFT code, with a search for lower electronic states, 2 runs (2 to 4 atoms): 29 to 32 s each on 8 vCPUs (AMD EPYC).", "rev-vdW-DF2 single point of a molecule in our DFT code, with a search for lower electronic states, 2 runs (2 to 4 atoms): 18 s each on 8 vCPUs (AMD EPYC).", "RPBE single point of a molecule in our DFT code, with a search for lower electronic states, 2 runs (2 to 4 atoms): 9 to 10 s each on 8 vCPUs (AMD EPYC).", "HSE06-D3(BJ) single point of a molecule in our DFT code, with a search for lower electronic states, 2 runs (2 to 4 atoms): 19 to 20 s each on 8 vCPUs (AMD EPYC).", "ωB97M-V single point of a molecule in our DFT code, with a search for lower electronic states, 2 runs (2 to 4 atoms): 63 to 66 s each on 8 vCPUs (AMD EPYC).", "ωB97M-V single point of a molecule in our DFT code, with a search for lower electronic states (17 atoms): 25 s on one H100."]}